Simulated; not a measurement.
{"step": "Hf(NH2)Br2* + H* → Hf(NH2)Br* + HBr*", "face": "HfN(100)", "about": "Part of a network of reactions for the thermal atomic layer deposition of HfN on itself. The slab was cut from the crystal at rev-vdW-DF2's lattice (a = 4.529 Å), and is 6.9 Å thick, with its lowest 50% of atoms held and Hf and N outermost. In rev-vdW-DF2 it had the lowest surface energy of 6 endings with the film's own formula, of 6 low-index faces that aren't polar, each in its smallest cell. In rev-vdW-DF2's tests of this slab with Cl, CO and an adatom, a finer k-mesh than the energies' moved an energy of adsorption by up to 0.02 eV (1.1%), a wider cell (where the site was the same) by 0.01 eV (0.6%), and more held layers by 0.07 eV (3.0%), where the percentages are of those energies' mean size. Its low work function can bring the program's warning of density in the vacuum, but 7.5 Å more vacuum moved the energies of NH₃, NH₂ and Br by at most 0.001 eV (0.1% of their binding). Vibrations are taken on a rigid slab, so by the reduced mass the stretch of a bond to one of its N, other than H's, can be a quarter or more too low.", "method": "Plane-wave PAW DFT in our DFT code. rev-vdW-DF2 made the structures and vibrations, from starts that learned potentials proposed, and r²SCAN+rVV10, optB88-vdW and RPBE are single points on those structures. optB88-vdW is close kin to rev-vdW-DF2, so their agreement shows little, and RPBE has no dispersion, so it binds large fragments too weakly. A star marks what is adsorbed. Each fragment is alone in its cell on a clean face, where a film that grows is crowded and rough. Energies are electronic, with no zero-point energy unless they say so. The slab is Hf40N40, with its lowest 40 atoms held, in a cell of 1.03 nm² by 25 Å, with a dipole correction. Its k-mesh is 2×2 shifted for structures and 3×3 for energies, which are extrapolated from a Gaussian smearing of 0.2 eV. Each energy had a search for lower electronic states. rev-vdW-DF2's also tested for a magnet, and the other methods have spin only where it found one. Reactants and products are each at their lowest found, and apart, from runs that aren't among those timed here.", "search": "The learned potential PET-MAD began 36 scans and 80 guesses with the bonds half made, and refined the lowest.", "known_errors": ["Against 9 binding energies of H, O and small molecules on Ru, Rh and Ir, derived from measurements, the mean absolute error was 0.33 eV (29% of the mean size) in rev-vdW-DF2, 0.49 (43%) in r²SCAN+rVV10, 0.33 (29%) in optB88-vdW and 0.29 (25%) in RPBE. In rev-vdW-DF2, all of them were too strong. RPBE's error is mostly that of NH₃ and two alkanes, which it binds too weakly or not at all. In rev-vdW-DF2, 7 differences between them of over 0.2 eV (0.61 on average) were 25% off, and 100% had the right sign. So rev-vdW-DF2 missed our pass mark (0.2 eV and 25%, with differences under 50% off and 85% right in sign). Trends between faces are barely tested. No measured case had a halogen, a precursor or a large ligand, or was on Mo or a compound.", "In all 26 whole reactions that were checked against tabulated enthalpies (of metal halides, carbonyls and RuO₄), all four methods put the way from the gaseous precursor to the film too far uphill, by a mean 1.6 to 1.9 eV a molecule (47% to 57% of the mean size). Their spread doesn't show this error, and how it's shared among the steps is unknown.", "A random 162 steps were searched again on PET-MAD alone, about three times as hard and from another seed. In rev-vdW-DF2 its top was over 0.1 eV lower (about 14% of a typical barrier) in 24, and that much higher in 11. Only 10 of the lower ones were converged saddles that lead to the products, and those were at most 0.5 eV lower.", "As a test of the program alone, VASP made r²SCAN+rVV10 single points on the same structures for 1099 steps of smaller fragments without spin. Its barriers differed from our DFT code's by a mean 0.004 eV (0.6% of their mean size), and by at most 0.03."], "outcome": "Its barrier is unknown, which doesn't show that the step is slow. The search with the potential found no path from these reactants to these products.", "notes": ["HBr* has no energy, as it relaxed to Br* + H*."], "run_times": ["a search for a fragment's poses with the learned potential PET-MAD (86 atoms): 499 s on 16 vCPUs (Intel Xeon).", "a search for a step's saddles with the learned potential PET-MAD (87 atoms): 931 s on 16 vCPUs (Intel Xeon)."]}